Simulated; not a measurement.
{"material": "Sc(0001) on Ti₂N(111) (anti-rutile structure)", "family": "metal films on conducting carbides and nitrides", "design": {"metal": "Sc(0001)", "substrate": "Ti2N(111)"}, "interface": "Sc(0001) on Ti₂N(111) (anti-rutile structure)", "metal_structure": "hcp", "model": "A clean film on a clean face, at 0 K. It is strained to a common cell with at least six of its atoms to a layer, and never to a smaller one or a multiple of that, even where the two lattices match, so it usually meets the face at many different sites. The work of adhesion is the work to part them, or twice the metal's surface energy if that is less. The contact angle follows from it by the Young–Dupré equation.", "method": "r²SCAN+rVV10 with PAW at 450 eV, in the DFT code. The learned potential PET-MAD searched for the face's reconstruction and the film's placing, and DFT relaxed the lowest that it found, with the ceramic's lower half held and the film's outer layers rigid. There is no dipole correction. Each material's crystal and surface energy, and an insulator's band edges, were calculated once beforehand, and aren't among this design's timed runs.", "check_against_measurements": {"summary": "The work of adhesion was compared with published wetting, mostly read at second hand (Samsonov 1980, Xiao 1996, Nicholas 1998, Frage 2002, and others). Nearly all is of liquid drops, whose works were divided by 0.78, the median ratio of the liquids' measured tensions to the calculated surface energies. Only six pairs on these crystals were scored, too few for a verdict. Changes between Ag, Cu, Co and Ni on TiN were 0.89 J/m² off, against 1.68 for predicting none. The one change of substrate was 2.7 J/m² off, against a single doubtful angle for Co on ZrN, so the least change is supported only for a change of metal. On TiN and TiC, Ag, Cu, Co and Sn came out 0.5 to 1.2 J/m² too high. Pairs that reacted in the laboratory or were disputed were left out, though some are allowed here, such as Co on TiC. The angle was not scored, and the height is unchecked. Those six are all on the rock salt structure. Two that were found later, Cu on Mo₂C and Ag on Ti₂SnC, were missed by 0.1 and 0.2 J/m². The second was calculated to wet fully, so its value is just twice silver's surface energy. The other structures are unchecked, as are films of Sb, Bi and compounds.", "properties": {"work of adhesion": {"bar": "missed, with an error in a change of 1.30 J/m² where at most 0.45 was allowed, on 4 independent changes where 8 were needed", "least_change_taken_as_resolved": "1.5 J/m²"}}}, "work_of_adhesion_J_per_m2": 3.0, "work_to_part_J_per_m2": 3.02, "work_to_part_before_sides_relax_J_per_m2": 3.26, "work_to_part_by_PET_MAD_J_per_m2": 2.77, "given_back_as_sides_relax_J_per_m2": {"film": 0.16, "ceramic": 0.07}, "contact_angle_degrees": 0, "metal_surface_energy_J_per_m2": 1.5, "ceramic_surface_energy_mean_of_both_faces_J_per_m2": 2.54, "first_layer_above_highest_ceramic_atom_angstrom": 2.2, "first_layer_to_nearest_ceramic_atom": {"Sc–Ti": {"least_angstrom": 2.78, "mean_angstrom": 2.93, "film_atoms": 7, "film_atoms_near_the_least": 7, "near_means_within_angstrom": 0.35}, "Sc–N": {"least_angstrom": 2.24, "mean_angstrom": 2.83, "film_atoms": 7, "film_atoms_near_the_least": 4, "near_means_within_angstrom": 0.35}}, "in_the_top_angstrom_of_a_cell_of_the_bare_face": "2 N and 4 Ti", "area_angstrom2": 64.2, "film_principal_strains": [0.0076, -0.0458], "angle_as_laid_between_film_shortest_in_plane_bond_and_face_shortest_repeat_degrees": 14.5, "k_mesh": [5, 3, 1], "crystals": ["Ti₂N is indexed in P42/mnm, with a = 4.925 Å, c = 3.019 Å, as DFT relaxed it. It started from the Crystallography Open Database's entry 1100031, which PET-MAD relaxed first."], "structure_relaxed_by_PET_MAD": {"cell_angstrom": [[5.776, 0.0, 0.0], [-2.622, 11.114, 0.0], [0.0, 0.0, 28.433]], "elements": ["Ti", "Ti", "Ti", "Ti", "Ti", "Ti", "N", "N", "Ti", "Ti", "N", "N", "Ti", "Ti", "N", "N", "Ti", "Ti", "Ti", "Ti", "Ti", "Ti", "N", "N", "Ti", "Ti", "Ti", "Ti", "Ti", "Ti", "N", "N", "Ti", "Ti", "N", "N", "Ti", "Ti", "Ti", "Ti", "Ti", "Ti", "N", "N", "Ti", "Ti", "N", "N", "Sc", "Sc", "Sc", "Sc", "Sc", "Sc", "Sc", "Sc", "Sc", "Sc", "Sc", "Sc", "Sc", "Sc", "Sc", "Sc", "Sc", "Sc", "Sc", "Sc", "Sc", "Sc", "Sc", "Sc", "Sc", "Sc", "Sc", "Sc"], "positions_angstrom": [[2.951, 2.21, 5.558], [-1.248, 7.767, 5.558], [0.097, 2.614, 5.78], [1.674, 8.171, 5.78], [4.093, 4.924, 5.756], [-0.106, 10.481, 5.756], [1.325, 1.003, 5.5], [2.902, 6.56, 5.5], [1.266, 5.348, 5.914], [2.843, 10.905, 5.914], [4.2, 3.179, 6.795], [0.001, 8.736, 6.795], [1.386, 1.049, 7.736], [2.963, 6.606, 7.736], [1.295, 5.35, 7.95], [2.872, 10.907, 7.95], [4.272, 1.461, 7.94], [0.072, 7.018, 7.94], [2.548, 3.717, 7.915], [-1.65, 9.274, 7.915], [-0.356, 4.132, 8.15], [1.222, 9.689, 8.15], [2.622, 1.981, 9.091], [-1.577, 7.538, 9.091], [1.419, 5.349, 10.007], [3.028, 10.903, 10.014], [2.775, 0.351, 10.394], [4.326, 5.91, 10.358], [0.902, 2.496, 10.152], [2.489, 8.053, 10.124], [-0.276, 4.188, 10.25], [1.329, 9.747, 10.246], [3.768, 3.062, 10.421], [-0.407, 8.62, 10.416], [0.905, 0.884, 11.372], [2.488, 6.467, 11.346], [-0.197, 4.116, 12.311], [1.478, 9.669, 12.304], [2.85, 4.853, 12.521], [-1.242, 10.401, 12.593], [4.916, 1.34, 12.408], [0.684, 6.817, 12.331], [3.842, 3.087, 12.575], [-0.244, 8.614, 12.597], [2.128, 2.017, 12.633], [3.738, 7.631, 12.623], [-1.081, 5.842, 12.767], [3.195, 0.279, 12.638], [0.662, 1.628, 15.157], [3.396, 0.149, 14.894], [0.969, 4.868, 14.97], [3.759, 3.177, 14.874], [0.592, 8.167, 14.888], [3.762, 6.261, 15.075], [-2.367, 9.514, 15.135], [1.738, 3.213, 17.697], [4.534, 1.596, 17.691], [1.759, 6.401, 17.666], [-1.116, 4.755, 17.677], [1.764, 9.563, 17.702], [-1.122, 7.942, 17.694], [1.579, 0.002, 17.716], [0.647, 1.634, 20.341], [3.497, 0.046, 20.341], [0.723, 4.809, 20.341], [3.573, 3.221, 20.341], [0.8, 7.984, 20.341], [3.65, 6.397, 20.341], [-2.051, 9.572, 20.341], [1.648, 3.221, 22.933], [4.498, 1.634, 22.933], [1.724, 6.397, 22.933], [-1.202, 4.809, 22.933], [1.8, 9.572, 22.933], [-1.126, 7.984, 22.933], [1.572, 0.046, 22.933]]}, "structure_relaxed_by_DFT": {"cell_angstrom": [[5.776, 0.0, 0.0], [-2.622, 11.114, 0.0], [0.0, 0.0, 28.433]], "elements": ["Ti", "Ti", "Ti", "Ti", "Ti", "Ti", "N", "N", "Ti", "Ti", "N", "N", "Ti", "Ti", "N", "N", "Ti", "Ti", "Ti", "Ti", "Ti", "Ti", "N", "N", "Ti", "Ti", "Ti", "Ti", "Ti", "Ti", "N", "N", "Ti", "Ti", "N", "N", "Ti", "Ti", "Ti", "Ti", "Ti", "Ti", "N", "N", "Ti", "Ti", "N", "N", "Sc", "Sc", "Sc", "Sc", "Sc", "Sc", "Sc", "Sc", "Sc", "Sc", "Sc", "Sc", "Sc", "Sc", "Sc", "Sc", "Sc", "Sc", "Sc", "Sc", "Sc", "Sc", "Sc", "Sc", "Sc", "Sc", "Sc", "Sc"], "positions_angstrom": [[2.951, 2.21, 5.558], [-1.248, 7.767, 5.558], [0.097, 2.614, 5.78], [1.674, 8.171, 5.78], [4.093, 4.924, 5.756], [-0.106, 10.481, 5.756], [1.325, 1.003, 5.5], [2.902, 6.56, 5.5], [1.266, 5.348, 5.914], [2.843, 10.905, 5.914], [4.2, 3.179, 6.795], [0.001, 8.736, 6.795], [1.386, 1.049, 7.736], [2.963, 6.606, 7.736], [1.295, 5.35, 7.95], [2.872, 10.907, 7.95], [4.272, 1.461, 7.94], [0.072, 7.018, 7.94], [2.548, 3.717, 7.915], [-1.65, 9.274, 7.915], [-0.356, 4.132, 8.15], [1.222, 9.689, 8.15], [2.622, 1.981, 9.091], [-1.577, 7.538, 9.091], [1.408, 5.368, 10.015], [3.018, 10.907, 10.015], [2.742, 0.329, 10.362], [4.299, 5.891, 10.333], [0.901, 2.484, 10.144], [2.505, 8.049, 10.133], [-0.278, 4.188, 10.236], [1.325, 9.741, 10.239], [3.786, 3.037, 10.397], [-0.385, 8.578, 10.396], [0.918, 0.878, 11.374], [2.518, 6.46, 11.36], [-0.207, 4.099, 12.281], [1.456, 9.657, 12.292], [2.841, 4.814, 12.522], [-1.263, 10.372, 12.585], [4.916, 1.318, 12.403], [0.707, 6.792, 12.374], [3.844, 3.059, 12.546], [-0.237, 8.593, 12.579], [2.126, 1.998, 12.632], [3.757, 7.607, 12.617], [-1.075, 5.82, 12.749], [3.173, 0.262, 12.596], [0.66, 1.548, 15.134], [3.367, 0.153, 14.824], [0.966, 4.794, 14.926], [3.767, 3.151, 14.837], [0.439, 8.217, 14.838], [3.727, 6.214, 15.026], [-2.483, 9.45, 15.052], [1.76, 3.143, 17.676], [4.534, 1.524, 17.657], [1.756, 6.359, 17.646], [-1.101, 4.679, 17.638], [1.755, 9.516, 17.684], [-1.145, 7.871, 17.652], [1.58, -0.087, 17.663], [0.61, 1.6, 20.295], [3.461, 0.013, 20.295], [0.687, 4.776, 20.295], [3.537, 3.188, 20.295], [0.763, 7.951, 20.295], [3.613, 6.364, 20.295], [-2.087, 9.539, 20.295], [1.611, 3.188, 22.888], [4.461, 1.6, 22.888], [1.687, 6.364, 22.888], [-1.239, 4.776, 22.888], [1.764, 9.539, 22.888], [-1.163, 7.951, 22.888], [1.535, 0.013, 22.888]]}, "work_of_adhesion_is_capped": "The calculated work to part is larger than the metal's own work of cohesion, so the work of adhesion is the latter. The work to part is the interface's, and a margin of under about 0.1 J/m² doesn't settle which would break first.", "run_times": ["search of a film's placings with PET-MAD (76 atoms): 64 s on 16 vCPUs (AMD EPYC).", "r²SCAN+rVV10 relaxation of a slab, 5 runs (28 to 76 atoms): 31 to 359 s each on 16 vCPUs (AMD EPYC, Intel Xeon)."]}